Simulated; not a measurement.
{"material": "amorphous In₇₈Ga₁₃Hf₉ oxide", "family": "amorphous oxide semiconductors", "design": {"base": "In", "second": "Ga", "second_percent": 13, "third": "Hf", "third_percent": 9, "fourth": null, "fourth_percent": 0}, "nominal_atomic_percent": {"Ga": 5.11, "Hf": 3.54, "In": 30.65, "O": 60.71}, "method": "One cell of this glass, which learned potentials quenched from the melt and DFT then relaxed. One cell's values scatter about the glass's. Springs kept the hot anions from pairing. So fast a quench leaves more disorder than a real glass has, and the composition may really crystallise or unmix. VASP then calculated the cells in r²SCAN+rVV10 at one k-point, without spin. A cell counts as relaxed if no force is over 0.15 eV/Å. A learned potential proposes how the ions follow a strain or a field, and directions in which it slides are pinned. That can leave one cell's modulus a fifth too high. The moduli are Voigt's averages, an upper bound. Neighbours are counted within 1.32 times the cation's usual distance to its three nearest anions, and their means are over the cations. The mean bond length averages each kind of bond's median. The formation energy is from the elements' crystals and molecules, whose runs had their own cutoff and k-meshes, with no correction. The electrons' responses are plain r²SCAN's. ε∞ is from our DFT code, by perturbation theory on a 3×3×3 mesh, with the cells as VASP had relaxed them. The ions' part of κ is VASP's, with Born charges from a finite field at one k-point. The spectrum is VASP's, of independent electrons on a 3×3×3 mesh, with the empty bands raised by HSE06's shift. Tauc's line is fitted where α is 30,000 to 200,000 per cm, and no gap is given where it ends well below the cells' lowest transitions. The index is at 633 nm, from our DFT code's ε∞, with that spectrum's dispersion.", "check_against_measurements": {"summary": "Against measurements on dense films and bulk glasses of oxides and oxynitrides, this method's mean error, and its root-mean-square error in a change, were: density 1% low and 5% (45 cases); Young's modulus 18% low and 21% (29 cases); index 1% high and 3% (34 cases); dielectric constant κ 3% low and 37% (76 cases); Tauc gap 13% low and 23% (31 cases, and 1 with no value). Over amorphous materials of all sorts, they were 1% high and 2% for 50 bond lengths, and 1% high and 13% for 53 coordination numbers. No formation energy or thermal conductivity was compared. Those cases had ε∞ from VASP's finite field at one k-point, so the index and κ with our DFT code's ε∞ haven't been compared with measurements.", "properties": {"density": {"bar": "met", "least_change_taken_as_resolved": "12%"}, "Young's modulus": {"bar": "missed, with an error in a change of 21% (23% among films), against a bar of 11% and 64% for predicting no change", "least_change_taken_as_resolved": "26%"}, "refractive index": {"bar": "missed, with an error in a change of 4.1% among films, against a bar of 3.5% and 19% for predicting no change", "least_change_taken_as_resolved": "7%"}, "dielectric constant κ": {"bar": "missed, with an error in a change of 37% (45% among films), against a bar of 15% and 90% for predicting no change", "least_change_taken_as_resolved": "57%"}, "mean bond length": {"bar": "missed, with an error in a change of 2.7% among films, against a bar of 2% and 22% for predicting no change", "least_change_taken_as_resolved": "4%"}, "mean coordination number": {"bar": "missed, with an error in a change of 13% (15% among films), against a bar of 10% and 69% for predicting no change", "least_change_taken_as_resolved": "17%"}}}, "atoms_in_the_cell": {"Ga": 5, "Hf": 4, "In": 31, "O": 62}, "density_g_per_cm3": 7.148, "youngs_modulus_gpa": 127.449, "mean_coordination": 5.775, "mean_bond_length_angstrom": 2.135, "formation_energy_ev_per_atom": -2.057, "static_dielectric_constant": 16.289, "refractive_index": 2.151, "bulk_modulus_gpa": 129.301, "shear_modulus_gpa": 47.708, "electronic_dielectric_constant": 4.404, "hse06_gap_between_levels_at_gamma_ev": 2.543, "failures": [], "structure_from_the_learned_potential": {"cubic_cell_side_angstrom": 10.951, "positions_angstrom": {"Ga": [[6.77, 7.519, 2.56], [3.398, 1.627, 8.231], [8.813, 2.991, 0.086], [8.752, 6.932, 5.186], [3.86, 7.908, 7.861]], "Hf": [[0.724, 6.468, 7.258], [5.692, 1.584, 6.107], [0.64, 4.967, 4.351], [1.723, 4.723, 1.226]], "In": [[3.587, 7.237, 3.185], [9.429, 5.96, 1.97], [10.635, 2.078, 2.897], [4.411, 8.055, 10.877], [8.226, 0.525, 4.914], [3.302, 2.428, 4.015], [3.712, 4.976, 6.128], [3.622, 4.865, 9.289], [6.225, 4.939, 1.039], [6.109, 8.815, 5.331], [7.759, 9.127, 10.616], [5.226, 10.53, 2.325], [8.796, 1.15, 8.354], [9.032, 9.649, 2.612], [6.929, 1.961, 2.48], [3.119, 10.419, 5.296], [6.565, 3.574, 8.626], [5.854, 0.646, 10.011], [9.063, 3.746, 6.243], [9.584, 5.915, 9.705], [1.274, 9.923, 8.594], [0.823, 3.061, 8.798], [1.388, 7.66, 10.656], [9.056, 9.076, 7.68], [1.669, 9.922, 2.038], [0.617, 8.443, 4.746], [3.038, 1.743, 0.686], [6.295, 4.615, 4.316], [6.83, 6.509, 7.989], [10.565, 0.315, 10.903], [0.365, 0.958, 6.109]], "O": [[8.408, 7.642, 9.245], [3.86, 0.811, 6.648], [5.779, 9.605, 0.305], [2.861, 3.451, 7.948], [2.803, 3.242, 2.147], [10.144, 10.465, 8.958], [4.69, 0.789, 4.223], [0.34, 5.119, 8.781], [10.109, 7.801, 6.27], [5.361, 6.813, 1.405], [8.825, 2.42, 1.8], [2.52, 8.99, 3.899], [0.362, 7.849, 8.727], [6.588, 10.726, 5.967], [5.358, 8.613, 3.322], [2.946, 8.747, 9.225], [7.573, 2.407, 7.046], [0.054, 4.251, 2.301], [10.629, 5.141, 6.215], [7.562, 2.193, 9.93], [9.948, 0.295, 3.841], [4.872, 3.329, 5.351], [10.915, 6.245, 0.447], [8.438, 4.83, 0.291], [2.058, 3.376, 10.571], [5.698, 3.66, 2.553], [7.883, 8.228, 4.077], [1.547, 6.654, 5.383], [7.402, 10.484, 8.979], [7.242, 10.821, 3.053], [2.853, 8.231, 1.302], [2.782, 6.024, 10.799], [8.845, 10.537, 0.731], [10.32, 2.406, 7.354], [1.246, 9.837, 6.369], [1.537, 1.048, 8.173], [10.224, 2.268, 10.101], [3.301, 0.162, 1.979], [8.215, 7.905, 1.398], [3.717, 0.835, 9.897], [7.808, 5.345, 5.583], [2.839, 6.298, 7.673], [2.043, 5.864, 2.834], [2.252, 3.983, 5.027], [5.261, 7.461, 9.023], [10.064, 6.411, 3.891], [5.38, 4.273, 10.265], [7.491, 7.906, 6.634], [10.436, 3.148, 4.647], [0.004, 8.874, 2.799], [7.245, 2.353, 4.545], [1.743, 1.057, 4.555], [8.206, 4.945, 8.374], [0.823, 1.048, 1.487], [9.376, 10.896, 6.553], [5.572, 1.319, 1.042], [4.256, 8.753, 6.306], [1.021, 9.723, 10.876], [7.414, 5.739, 2.752], [5.364, 1.913, 8.196], [5.31, 5.049, 7.625], [4.765, 6.13, 4.626]]}}, "structure_relaxed_by_dft": {"cubic_cell_side_angstrom": 10.926, "positions_angstrom": {"Ga": [[6.75, 7.495, 2.557], [3.385, 1.618, 8.207], [8.789, 2.982, 0.101], [8.729, 6.924, 5.186], [3.867, 7.89, 7.843]], "Hf": [[0.728, 6.462, 7.249], [5.687, 1.581, 6.094], [0.637, 4.949, 4.339], [1.711, 4.728, 1.208]], "In": [[3.565, 7.224, 3.197], [9.41, 5.957, 1.972], [10.627, 2.068, 2.892], [4.396, 8.024, 10.854], [8.216, 0.53, 4.889], [3.302, 2.424, 3.989], [3.698, 4.958, 6.123], [3.605, 4.841, 9.277], [6.221, 4.923, 1.041], [6.095, 8.803, 5.314], [7.736, 9.094, 10.584], [5.204, 10.498, 2.311], [8.769, 1.145, 8.33], [9.01, 9.62, 2.595], [6.888, 1.959, 2.478], [3.102, 10.395, 5.274], [6.546, 3.56, 8.621], [5.831, 0.623, 9.983], [9.033, 3.743, 6.243], [9.565, 5.896, 9.682], [1.271, 9.901, 8.568], [0.822, 3.06, 8.769], [1.379, 7.652, 10.639], [9.022, 9.061, 7.664], [1.657, 9.91, 2.031], [0.602, 8.413, 4.723], [3.063, 1.745, 0.682], [6.281, 4.6, 4.315], [6.826, 6.483, 7.958], [10.54, 0.331, 10.87], [0.361, 0.956, 6.091]], "O": [[8.382, 7.607, 9.221], [3.853, 0.799, 6.623], [5.764, 9.585, 0.307], [2.851, 3.445, 7.901], [2.783, 3.243, 2.132], [10.12, 10.449, 8.932], [4.703, 0.796, 4.207], [0.353, 5.116, 8.768], [10.09, 7.781, 6.274], [5.358, 6.791, 1.39], [8.797, 2.4, 1.815], [2.5, 8.974, 3.889], [0.348, 7.834, 8.717], [6.585, 10.704, 5.951], [5.333, 8.592, 3.314], [2.942, 8.728, 9.204], [7.54, 2.394, 7.03], [0.044, 4.239, 2.294], [10.611, 5.125, 6.206], [7.545, 2.167, 9.912], [9.946, 0.274, 3.825], [4.861, 3.322, 5.345], [10.903, 6.215, 0.452], [8.409, 4.825, 0.297], [2.09, 3.385, 10.526], [5.66, 3.654, 2.553], [7.871, 8.223, 4.062], [1.561, 6.64, 5.368], [7.379, 10.435, 8.941], [7.223, 10.795, 3.034], [2.853, 8.224, 1.315], [2.786, 6.027, 10.781], [8.826, 10.503, 0.715], [10.287, 2.399, 7.339], [1.242, 9.812, 6.355], [1.523, 1.051, 8.15], [10.219, 2.293, 10.092], [3.287, 0.176, 1.996], [8.202, 7.875, 1.385], [3.691, 0.8, 9.87], [7.78, 5.344, 5.591], [2.831, 6.282, 7.668], [2.032, 5.852, 2.825], [2.246, 3.965, 5.01], [5.27, 7.444, 9.008], [10.055, 6.413, 3.892], [5.361, 4.25, 10.252], [7.47, 7.897, 6.617], [10.4, 3.144, 4.636], [10.925, 8.834, 2.768], [7.236, 2.363, 4.539], [1.732, 1.06, 4.531], [8.204, 4.912, 8.351], [0.829, 1.052, 1.474], [9.357, 10.869, 6.528], [5.531, 1.331, 1.022], [4.247, 8.736, 6.282], [1.014, 9.707, 10.847], [7.403, 5.716, 2.767], [5.345, 1.899, 8.184], [5.305, 5.035, 7.612], [4.759, 6.124, 4.627]]}}, "run_times": ["r²SCAN response to a field in our DFT code, 4 runs (99 to 102 atoms): 31 to 38 s each on one H100."]}